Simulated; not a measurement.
{"formula": "Y5Si2Te", "space_group": "I4/mcm", "property": "a calculation that gave no result", "of": {"calculation": "magnetocrystalline anisotropy", "settings": {"functional": "r2SCAN", "self-consistent": false}}, "method": {"name": "magnetocrystalline anisotropy, for the crystal as relaxed in r²SCAN", "program": "dft"}, "notes": ["The remaining notes are on the crystal's structure and ground state.", "r²SCAN can give a metal moments that are too large, or that the real one lacks, and can choose the wrong order."], "structure": {"cell": {"a": 7.74, "c": 13.758}, "sites": [["Y", "4c", 0, 0, 0], ["Y", "16l", 0.1592, 0.6592, 0.1395], ["Si", "8h", 0.3559, 0.8559, 0], ["Te", "4a", 0, 0, 0.25]], "relaxed_in": "r²SCAN", "starting_structure": "a calculated one from the Alexandria database"}, "ground_state": {"method": "r²SCAN", "program": "dft", "energy_above_hull_meV_per_atom": 67, "magnetic_order": "ferromagnetic"}, "notes_on_the_results": {"notes": ["The anisotropy is not settled, since the spins' response to spin–orbit coupling could not be solved."]}, "run_times": {"this_calculation": ["r²SCAN single point with force-theorem magnetic anisotropy, stopped by an error (16 atoms, 5×5×5 k-mesh, spin-polarised): 77 s on 16 vCPUs (Intel Xeon)."]}}